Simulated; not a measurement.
{"formula": "C12H18N4O6U", "space_group": "P-1", "property": "electric field gradients and quadrupole couplings", "method": {"name": "r²SCAN+rVV10", "program": "dft", "known_error": "In our tests on 74 crystals, 83 quadrupole couplings of various elements lay typically 10% from the measured ones, and within 25% four times in five, though small ones can be far off."}, "notes": ["The gradients are for atoms at rest. Vzz is the tensor's principal value of largest size. A coupling is the size of eQVzz/h, for the isotope's tabulated quadrupole moment Q (Stone, IAEA, INDC(NDS)-0833, 2021). A site's number counts its element's sites in the structure's order. The gradients are calculated with harder PAW data than usual, which can change the gradients at elements other than U by about a tenth.", "Spin–orbit coupling is left out, which can move the gradients at and beside U. In our tests it moved some heavy elements' by next to nothing, and Bi's in Bi₂Se₃ by over half.", "Our tests had no ²H, and no ¹⁴N in a molecule. Where water or a CH₃, NH₃ or NH₄ group turns, a measured coupling is an average, and can be far smaller.", "The remaining notes are on the crystal's structure and ground state.", "In a crystal of molecules, the gap in r²SCAN+rVV10 was typically 35 to 45% narrower than by G₀W₀ in our tests.", "With spin–orbit coupling a gap in r²SCAN+rVV10 is usually too narrow, so it needn't be nearer the real one than the gap without."], "values": {"sites": {"N1": {"Vzz_1e21_V_per_m2": -5.47, "asymmetry": 0.4, "isotope": "14N", "quadrupole_coupling_size_MHz": 2.7, "highest_NQR_line_MHz": 2.3}, "N2": {"Vzz_1e21_V_per_m2": -4.37, "asymmetry": 0.16, "isotope": "14N", "quadrupole_coupling_size_MHz": 2.16, "highest_NQR_line_MHz": 1.7}, "H1": {"Vzz_1e21_V_per_m2": 2.88, "asymmetry": 0.08, "isotope": "2H", "quadrupole_coupling_size_MHz": 0.199, "highest_NQR_line_MHz": 0.153}, "H2": {"Vzz_1e21_V_per_m2": 2.62, "asymmetry": 0.08, "isotope": "2H", "quadrupole_coupling_size_MHz": 0.181, "highest_NQR_line_MHz": 0.139}, "H3": {"Vzz_1e21_V_per_m2": 2.74, "asymmetry": 0.03, "isotope": "2H", "quadrupole_coupling_size_MHz": 0.189, "highest_NQR_line_MHz": 0.143}, "H4": {"Vzz_1e21_V_per_m2": 2.61, "asymmetry": 0.1, "isotope": "2H", "quadrupole_coupling_size_MHz": 0.18, "highest_NQR_line_MHz": 0.14}, "H5": {"Vzz_1e21_V_per_m2": 2.59, "asymmetry": 0.07, "isotope": "2H", "quadrupole_coupling_size_MHz": 0.179, "highest_NQR_line_MHz": 0.137}, "H6": {"Vzz_1e21_V_per_m2": 2.7, "asymmetry": 0.03, "isotope": "2H", "quadrupole_coupling_size_MHz": 0.187, "highest_NQR_line_MHz": 0.141}, "H7": {"Vzz_1e21_V_per_m2": 2.59, "asymmetry": 0.03, "isotope": "2H", "quadrupole_coupling_size_MHz": 0.179, "highest_NQR_line_MHz": 0.136}, "H8": {"Vzz_1e21_V_per_m2": 2.9, "asymmetry": 0.11, "isotope": "2H", "quadrupole_coupling_size_MHz": 0.2, "highest_NQR_line_MHz": 0.156}, "H9": {"Vzz_1e21_V_per_m2": 2.75, "asymmetry": 0.1, "isotope": "2H", "quadrupole_coupling_size_MHz": 0.19, "highest_NQR_line_MHz": 0.147}, "U": {"Vzz_1e21_V_per_m2": 108, "asymmetry": 0.07, "Vzz_axis": "towards a neighbouring O"}, "C1": {"Vzz_1e21_V_per_m2": 5.03, "asymmetry": 0.26}, "C2": {"Vzz_1e21_V_per_m2": -2.46, "asymmetry": 0.37}, "C3": {"Vzz_1e21_V_per_m2": 3.91, "asymmetry": 0.03}, "C4": {"Vzz_1e21_V_per_m2": 0.72, "asymmetry": 0.36}, "C5": {"Vzz_1e21_V_per_m2": -2.89, "asymmetry": 0.15}, "C6": {"Vzz_1e21_V_per_m2": -2.34, "asymmetry": 0.21}, "O1": {"Vzz_1e21_V_per_m2": -9.59, "asymmetry": 0.63, "isotope": "17O", "quadrupole_coupling_size_MHz": 5.93, "highest_NQR_line_MHz": 1.67}, "O2": {"Vzz_1e21_V_per_m2": 0.65, "asymmetry": 0.54, "isotope": "17O", "quadrupole_coupling_size_MHz": 0.404, "highest_NQR_line_MHz": 0.115}, "O3": {"Vzz_1e21_V_per_m2": -9.33, "asymmetry": 0.72, "isotope": "17O", "quadrupole_coupling_size_MHz": 5.77, "highest_NQR_line_MHz": 1.6}}}, "structure": {"cell": {"a": 7.297, "b": 7.767, "c": 7.859, "alpha": 106.14, "beta": 92.77, "gamma": 113.14}, "sites": [["N", "2i", 0.2493, 0.1181, 0.2874], ["N", "2i", 0.4605, 0.7733, 0.5329], ["H", "2i", 0.0837, 0.1866, 0.4957], ["H", "2i", 0.1711, 0.5623, 0.4013], ["H", "2i", 0.198, 0.5976, 0.8318], ["H", "2i", 0.1837, 0.7596, 0.5929], ["H", "2i", 0.2316, 0.801, 0.385], ["H", "2i", 0.2844, 0.7046, 0.069], ["H", "2i", 0.4331, 0.6172, 0.9289], ["H", "2i", 0.4524, 0.3291, 0.7178], ["H", "2i", 0.5101, 0.0978, 0.184], ["U", "1a", 0, 0, 0], ["C", "2i", 0.1759, 0.39, 0.9688], ["C", "2i", 0.2261, 0.1908, 0.4614], ["C", "2i", 0.2482, 0.7205, 0.474], ["C", "2i", 0.2776, 0.5898, 0.9481], ["C", "2i", 0.4059, 0.2592, 0.5745], ["C", "2i", 0.4396, 0.1409, 0.2957], ["O", "2i", 0.0484, 0.2457, 0.8406], ["O", "2i", 0.1921, 0.9514, 0.8906], ["O", "2i", 0.2201, 0.3621, 0.114]], "relaxed_in": "r²SCAN+rVV10", "starting_structure": "a measured one from the Crystallography Open Database"}, "ground_state": {"method": "r²SCAN+rVV10", "program": "dft", "energy_above_hull_meV_per_atom": 161, "magnetic_order": "none"}, "run_times": {"this_property": ["r²SCAN+rVV10 single point with electric field gradients (41 atoms, 100 k-points, 800 eV cutoff): 78 s on 16 vCPUs (Intel Xeon)."]}}